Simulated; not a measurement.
{"formula": "MgPdPt2O6", "space_group": "Cmmm", "property": "phonon spectrum", "method": {"name": "harmonic phonons by finite displacements in r²SCAN", "program": "The DFT code for the forces and phonopy 4.13 for the interpolation, with our own scripts for the force constants and sums", "known_error": "In our tests of r²SCAN on insulators without moments, the highest optical frequency at Γ, without any longitudinal shift, was typically 1.3% from the measured one (91 crystals) and the entropy at 298 K 1.2% (62), with nine in ten within about 6 and 4%, but one soft polar mode was 30% too low."}, "notes": ["The force constants are from frozen waves at 9 distinct wavevectors, on a superlattice that is at least 12 Å across.", "The LO–TO splitting is from Born charges and ε∞ found by perturbation theory with r²SCAN.", "The optical frequencies at Γ are without the shift of the longitudinal modes.", "The sums over the modes are given whether or not the crystal survives to each temperature, and leave out anharmonicity and thermal expansion.", "An instability between the calculated wavevectors could be missed, as could a weak one to a uniform strain.", "The Debye temperature is that of a Debye spectrum with the same mean frequency, and can lie far from the usual one, which rests on the sound waves.", "The dispersion's lines are in the reciprocal axes of the conventional cell, and run from Γ up to the wave that doubles the primitive cell. A point with * is interpolated, which is least sure for the lowest branches, and can make a real mode imaginary. At ζ = 0 the longitudinal modes have their shift for that direction.", "Wavevectors q are in the reciprocal axes of the conventional cell. After ≡ comes the shortest equivalent one.", "The values leave out spin–orbit coupling."], "caution": "The crystal's structure or ground state is in some doubt; see the notes after the results.", "values": {"has_imaginary_modes": false, "highest_frequency_cm-1": 755, "optical_frequencies_at_gamma_cm-1": [128, 145, 155, 162, 180, 228, 238, 262, 287, 303, 320, 379, 413, 438, 504, 525, 544, 556, 569, 602, 614, 622, 629, 690, 699, 724, 730], "highest_longitudinal_frequency_at_gamma_cm-1": 737, "frequencies_at_zone_boundary_cm-1": {"q = (1, 0, 0) ≡ (0, 1, 0)": [44, 54, 116, 142, 147, 155, 156, 192, 199, 207, 222, 252, 361, 364, 392, 436, 451, 467, 474, 549, 565, 587, 590, 598, 600, 643, 701, 703, 726, 737], "q = (1/2, 1/2, 0)": [66, 89, 91, 102, 126, 162, 170, 182, 193, 219, 263, 270, 320, 361, 389, 397, 453, 469, 495, 550, 560, 569, 591, 609, 634, 654, 695, 704, 727, 731], "q = (1, 0, 1/2)": [121, 129, 161, 170, 190, 198, 204, 219, 229, 279, 284, 308, 312, 359, 403, 433, 468, 504, 530, 546, 558, 572, 575, 584, 615, 629, 643, 670, 722, 748], "q = (1/2, 1/2, 1/2)": [139, 141, 156, 166, 167, 183, 208, 209, 214, 272, 274, 304, 356, 378, 427, 440, 446, 479, 497, 518, 527, 569, 581, 602, 636, 647, 649, 660, 737, 739], "q = (0, 0, 1/2)": [141, 142, 153, 163, 169, 189, 207, 211, 218, 258, 267, 294, 370, 411, 420, 445, 454, 478, 505, 517, 518, 523, 589, 614, 619, 638, 652, 674, 714, 755]}, "dispersion_cm-1": {"(ζ, 0, 0)": {"ζ = 0": [0, 0, 0, 128, 155, 157, 162, 186, 228, 238, 262, 287, 303, 320, 379, 413, 438, 504, 530, 544, 556, 569, 602, 614, 629, 664, 690, 699, 724, 737], "ζ = 1/2*": [64, 66, 91, 129, 131, 137, 160, 196, 212, 220, 254, 268, 314, 361, 389, 413, 437, 476, 495, 551, 557, 568, 596, 606, 628, 663, 693, 703, 726, 734], "ζ = 1": [44, 54, 116, 142, 147, 155, 156, 192, 199, 207, 222, 252, 361, 364, 392, 436, 451, 467, 474, 549, 565, 587, 590, 598, 600, 643, 701, 703, 726, 737]}, "(0, ζ, 0)": {"ζ = 0": [0, 0, 0, 128, 145, 162, 164, 180, 228, 238, 265, 303, 306, 320, 379, 413, 440, 504, 525, 555, 556, 569, 602, 614, 622, 629, 690, 721, 724, 730], "ζ = 1/2*": [28, 54, 101, 122, 128, 161, 168, 179, 212, 212, 250, 282, 339, 362, 369, 406, 456, 484, 503, 552, 566, 577, 595, 607, 610, 637, 696, 710, 728, 733], "ζ = 1": [44, 54, 116, 142, 147, 155, 156, 192, 199, 207, 222, 252, 361, 364, 392, 436, 451, 467, 474, 549, 565, 587, 590, 598, 600, 643, 701, 703, 726, 737]}, "(0, 0, ζ)": {"ζ = 0": [0, 0, 0, 128, 145, 155, 171, 180, 231, 238, 262, 287, 303, 320, 379, 422, 438, 504, 525, 544, 556, 569, 602, 622, 629, 674, 690, 699, 724, 730], "ζ = 1/4": [65, 75, 142, 148, 171, 177, 192, 196, 218, 241, 259, 301, 328, 365, 395, 433, 471, 490, 503, 524, 545, 552, 605, 620, 636, 647, 671, 697, 701, 739], "ζ = 1/2": [141, 142, 153, 163, 169, 189, 207, 211, 218, 258, 267, 294, 370, 411, 420, 445, 454, 478, 505, 517, 518, 523, 589, 614, 619, 638, 652, 674, 714, 755]}}, "density_of_states": {"bin_width_cm-1": 40, "percent_of_modes": [0, 2, 3, 10, 9, 7, 6, 2, 4, 4, 5, 7, 4, 6, 6, 8, 6, 5, 5]}, "mean_frequency_cm-1": 403, "mean_frequency_by_element_cm-1": {"Mg": 240, "Pd": 222, "Pt": 203, "O": 528}, "debye_temperature_of_the_mean_frequency_K": 774, "widest_gap_cm-1": 0, "zero_point_energy_meV_per_atom": 75.0, "vibrational_free_energy_meV_per_atom": {"50 K": 75, "100 K": 74, "200 K": 66, "298 K": 52, "600 K": -24, "1000 K": -181}, "vibrational_entropy_J_per_K_mol_atoms": {"50 K": 0.9, "100 K": 3.7, "200 K": 10.5, "298 K": 16.8, "600 K": 31.3, "1000 K": 43.3}, "isochoric_heat_capacity_J_per_K_mol_atoms": {"50 K": 2.1, "100 K": 6.5, "200 K": 13.5, "298 K": 17.9, "600 K": 22.7, "1000 K": 24.1}, "isochoric_specific_heat_at_298_K_J_per_g_K": 0.29, "mean_on_site_force_constant_N_per_m": {"Mg": 93, "Pd": 418, "Pt": 661, "O": 284}, "rms_displacement_along_one_axis_at_298_K_Å": {"Mg": 0.091, "Pd": 0.055, "Pt": 0.05, "O": 0.068}, "rms_displacement_along_one_axis_at_0_K_Å": {"Mg": 0.057, "Pd": 0.03, "Pt": 0.024, "O": 0.049}, "rms_displacement_by_axis_at_298_K_Å": {"Mg": {"a": 0.114, "b": 0.084, "c": 0.071}, "Pd": {"a": 0.052, "b": 0.052, "c": 0.062}, "Pt": {"a": 0.048, "b": 0.052, "c": 0.049}, "O": {"a": 0.067, "b": 0.067, "c": 0.069}}}, "structure": {"cell": {"a": 7.079, "b": 9.92, "c": 3.17}, "sites": [["Mg", "2a", 0, 0, 0], ["Pd", "2b", 0.5, 0, 0], ["Pt", "4f", 0.25, 0.25, 0.5], ["O", "4j", 0, 0.1482, 0.5], ["O", "8p", 0.2125, 0.3723, 0]], "relaxed_in": "r²SCAN", "starting_structure": "a calculated one from the Open Quantum Materials Database"}, "ground_state": {"method": "r²SCAN", "program": "dft", "energy_above_hull_meV_per_atom": 0, "magnetic_order": "none"}, "notes_on_the_results": {"notes": ["The zone's boundary is listed only where a wave doubles the cell. The softest mode there has 83% of its kinetic energy on Pt and 17% on O, and moves the atoms mostly along c.", "The spectrum has no gap wider than 6 cm⁻¹.", "The remaining notes are on the crystal's structure and ground state.", "In our tests on compounds of Rh, Ir, Pd, Pt or Au with oxygen or a halogen, so narrow a gap in r²SCAN was typically 45 to 65% narrower than HSE06's, which may itself be too wide."]}, "run_times": {"this_property": ["r²SCAN single point (10 atoms, 576 k-points): 19 s on 4 vCPUs (AMD EPYC).", "r²SCAN single point, 66 runs: from 8 s (10 atoms, 576 k-points) to 91 s (40 atoms, 144 k-points) on 16 vCPUs (AMD EPYC), summing to 46 min.", "r²SCAN DFPT permittivity and Born charges with their ground state (10 atoms, 240 k-points, further k-points of its own for the field's response): 24 s on 16 vCPUs (AMD EPYC).", "phonopy, phonon spectrum and thermal properties from given force constants (10 atoms): 2 s on 4 vCPUs (AMD EPYC).", "phonopy, phonon density of states from given force constants (10 atoms): 2 s on 4 vCPUs (AMD EPYC).", "phonopy, phonon dispersion from given force constants (10 atoms): 1 s on 4 vCPUs (AMD EPYC).", "Together these used 12 vCPU-hours."]}}